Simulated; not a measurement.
{"formula": "LiCuInF6", "space_group": "P4_2nm", "property": "electric field gradients and quadrupole couplings", "method": {"name": "r²SCAN+U (U = 3 eV on Cu)", "program": "dft", "known_error": "In our tests on 74 crystals, none a known magnet or with a U, 83 quadrupole couplings lay typically 10% from the measured ones, but small ones can be far off, and in four salts with nearly degenerate d orbitals Fe's Mössbauer splittings were mostly 1.6 to 3 times too large."}, "notes": ["The gradients are for atoms at rest. Vzz is the tensor's principal value of largest size. A coupling is the size of eQVzz/h, for the isotope's tabulated quadrupole moment Q (Stone, IAEA, INDC(NDS)-0833, 2021). A site's number counts its element's sites in the structure's order.", "Spin–orbit coupling is left out, which can move the gradients at and beside In. In our tests it moved some heavy elements' by next to nothing, and Bi's in Bi₂Se₃ by over half.", "The gradients are those of the magnetic state, whose order, uneven filling of the orbitals or slight distortion can give a site a gradient or an asymmetry that the structure's symmetry forbids. Where it makes a site's atoms differ, the largest is given. An NQR line leaves out the hyperfine field of that order, which would split it.", "The remaining notes are on the crystal's structure and ground state.", "In our tests on five chlorides and bromides, the gap in r²SCAN with a U was up to 1.5 eV too narrow. We have tested no fluoride, whose gap may be several eV too narrow.", "r²SCAN+U can choose the wrong magnetic order, or give one to a crystal that really has none."], "caution": "The crystal's structure or ground state is in some doubt; see the notes after the results.", "structure": {"cell": {"a": 4.686, "c": 9.632}, "sites": [["Li", "2a", 0, 0, 0], ["Cu", "2a", 0, 0, 0.3285], ["In", "2a", 0, 0, 0.6601], ["F", "4c", 0.1917, 0.1917, 0.1598], ["F", "4c", 0.2025, 0.2025, 0.4941], ["F", "4c", 0.2095, 0.2095, 0.8266]], "relaxed_in": "r²SCAN+U (U = 3 eV on Cu)", "starting_structure": "a calculated one from the Alexandria database"}, "values": {"sites": {"Li": {"Vzz_1e21_V_per_m2": -0.1, "asymmetry": 0.06, "isotope": "7Li", "quadrupole_coupling_size_MHz": 0.097, "highest_NQR_line_MHz": 0.048}, "Cu": {"Vzz_1e21_V_per_m2": 30.9, "asymmetry": 0.2, "Vzz_axis": "at right angles to c (towards a neighbouring F)", "isotope": "63Cu", "quadrupole_coupling_size_MHz": 165, "highest_NQR_line_MHz": 82.8}, "In": {"Vzz_1e21_V_per_m2": 6.32, "asymmetry": 0.69, "isotope": "115In", "quadrupole_coupling_size_MHz": 118, "highest_NQR_line_MHz": 18.9}, "F1": {"Vzz_1e21_V_per_m2": 8.11, "asymmetry": 0.72}, "F2": {"Vzz_1e21_V_per_m2": -7.69, "asymmetry": 0.66}, "F3": {"Vzz_1e21_V_per_m2": 10.7, "asymmetry": 0.63}}}, "ground_state": {"method": "r²SCAN+U", "program": "dft", "energy_above_hull_meV_per_atom": 20, "magnetic_order": "antiferromagnetic"}, "notes_on_the_results": {"notes": ["By Löwdin's projections, Cu's d orbitals hold 9.13 electrons, and dxy + dx²−y² − (dxz + dyz)/2 − dz² is +0.82, with z along the axis of Vzz. These counts move charge from anions to cations, so they compare only between sites with like neighbours, and to about 0.03 electron. A positive imbalance makes Vzz more positive, but uneven p orbitals, which aren't counted, often outweigh it.", "The remaining notes are on the crystal's structure and ground state.", "The electrons with a U may settle in several states, and this is the lowest that a search found in this cell."]}, "run_times": {"this_property": ["r²SCAN+U single point with electric field gradients (36 atoms, 96 k-points, spin-polarised): 2.7 min on 16 vCPUs (Intel Xeon).", "r²SCAN+U single point (36 atoms, 96 k-points, spin-polarised): 2.5 min on 16 vCPUs (Intel Xeon).", "Together these used 83 vCPU-minutes."]}}